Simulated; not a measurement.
{"formula": "Ba3InGa2O8", "space_group": "C2/m", "property": "band gap", "method": {"name": "HSE06, without phonons or spin–orbit coupling", "program": "dft", "known_error": "We have no test on such magnets, and in our tests on 44 magnetic insulators of 3d metals HSE06 missed the measured gap by 0.7 eV on average."}, "notes": ["The least direct gap is taken within one spin.", "HSE06's band edges were sought on its k-mesh, at points where the ground state's bands lie at or near their edges, and where its own levels pointed to a narrower gap. So a place that symmetry doesn't fix is usually taken from those bands, and is only rough.", "HSE06 with spin–orbit coupling isn't set up here for magnets.", "Spin–orbit coupling, which is left out, may change this gap.", "Coordinates of k are in the reciprocal axes of the conventional cell.", "The remaining notes are on the crystal's structure and ground state.", "r²SCAN can choose the wrong magnetic order, or give one to a crystal that really has none."], "caution": "The crystal's structure or ground state is in some doubt; see the notes after the results.", "structure": {"cell": {"a": 10.165, "b": 5.835, "c": 7.467, "beta": 93.72}, "sites": [["Ba", "2a", 0, 0, 0], ["Ba", "4i", 0.3334, 0, 0.3398], ["In", "2c", 0, 0, 0.5], ["Ga", "4i", 0.3388, 0, 0.7707], ["O", "4i", 0.1597, 0, 0.7173], ["O", "4i", 0.3868, 0, 0.0111], ["O", "8j", 0.0951, 0.2473, 0.3404]], "relaxed_in": "r²SCAN", "starting_structure": "a calculated one from the Alexandria database"}, "values": {"band_gap_eV": 2.48, "gap_type": "indirect", "valence_top_at": "near k = (0.33, 0, −0.33)", "conduction_bottom_at": "zone-boundary point k = (1, 0, 0)", "least_direct_gap_eV": 2.53, "least_direct_gap_at": "near k = (0.75, 0, −0.26)", "band_gap_with_spin_orbit_eV": null, "sizes_of_the_largest_moments_within_atomic_spheres_μB": {"O": 0.43}}, "ground_state": {"method": "r²SCAN", "program": "dft", "energy_above_hull_meV_per_atom": 73, "band_gap_eV": 1.23, "magnetic_order": "ferromagnetic", "kind_of_order_is_decided_in_this_method": false}, "notes_on_the_results": {"notes": ["Both edges belong to the minority spin.", "The remaining notes are on the crystal's structure and ground state.", "The crystal's relaxation began in space group P-3m1 with 14 atoms in the primitive cell, and didn't keep that symmetry.", "The magnetic order is undecided, since the lowest states are too close to rank with confidence.", "The gap depends on the order: in r²SCAN and on the same k-points, another state, with opposed spins and no net moment, has a gap that is 0.09 eV wider."]}, "run_times": {"this_property": ["HSE06 single point with band energies (14 atoms, 36 k-points, bands at 6 k-points, spin-polarised): 35 s on 16 vCPUs (AMD EPYC)."]}}